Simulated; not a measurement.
{"formula": "Mg2Cr3TiS8", "space_group": "R-3m", "property": "refractive index and optical absorption", "method": {"name": "r²SCAN by independent particles, moved to HSE06's gap, without excitons, local fields, phonons or spin–orbit coupling", "program": "dft", "known_error": "We have no test on magnets, and in our tests on 54 other crystals with direct gaps over 1.2 eV, it missed the refractive index measured below the gap by 3% on average."}, "notes": ["HSE06 can open a false gap in a magnetic chalcogenide, pnictide or intermetallic compound of V, Cr, Fe, Co or Ni that is really a metal, or make a real gap far too wide: in one of our tests three times the measured one.", "The onsets share the error of HSE06's gap. In our tests on 44 magnetic insulators of 3d metals, HSE06 missed the measured gap, mostly an edge of absorption, by 0.7 eV on average, and was usually too wide.", "Coordinates of k are in the reciprocal axes of the conventional cell.", "The remaining notes are on the crystal's structure and ground state.", "r²SCAN can choose the wrong magnetic order, or give one to a crystal that really has none."], "caution": "Some of these results are doubtful; see the notes after them.", "structure": {"cell": {"a": 7.256, "c": 17.653}, "sites": [["Mg", "6c", 0, 0, 0.3759], ["Cr", "9d", 0.5, 0, 0.5], ["Ti", "3a", 0, 0, 0], ["S", "6c", 0, 0, 0.2376], ["S", "18h", 0.1523, 0.8477, 0.0893]], "relaxed_in": "r²SCAN", "starting_structure": "a calculated one from the Materials Project"}, "values": {"refractive_index_at_long_wavelengths": 2.7, "electronic_permittivity": 7.32, "refractive_index_at_589_nm": 2.26, "refractive_index_at_589_nm_by_polarisation": {"across c": 2.31, "along c": 2.15}, "birefringence_at_long_wavelengths": 0.155, "birefringence_at_589_nm": 0.159, "abbe_number": null, "onset_of_direct_absorption_at_1_per_μm_eV": 1.61, "onset_above_band_gap_eV": 0.02, "onset_of_direct_absorption_at_10_per_μm_eV": 1.65, "direct_absorption_at_589_nm_per_μm": 6.8, "efficiency_of_an_ideal_solar_cell_0.5_μm_thick_by_direct_absorption_percent": 29.5}, "ground_state": {"method": "r²SCAN", "program": "dft", "energy_above_hull_meV_per_atom": 27, "magnetic_order": "ferromagnetic"}, "notes_on_the_results": {"notes": ["Every transition is moved up by 1.15 eV, which makes the least direct gap 1.61 eV, as in HSE06. That is also its band gap, to within 0.02 eV.", "The transition across r²SCAN's least direct gap, at a point near k = (0, 0.55, 0.71), is weak: its Kane energy 2|p|²/m is 0.11 eV, as a mean over polarisations (0.05 across c and 0.22 along c). That is summed over the 2 transitions within about 0.03 eV of the lowest. The first transition at that point whose mean Kane energy is 1 eV or more lies 2.44 eV higher. But absorption is strong just above that gap, so the transition across the least direct gap doesn't describe the edge.", "Up to 9 eV, the mean ε₂, smoothed, has peaks of 6.1 at 1.8 eV, 2.7 at 3.1 eV, 7.2 at 4.6 eV and 8.8 at 6.0 eV.", "Light of 589 nm lies above the direct gap, so the index there is the real part of a complex one, which we haven't tested and which can change fast with the wavelength. The mean index rises by 0.2071 from 656 to 486 nm, for an Abbe number of 6.1, which doesn't count, since the crystal absorbs at or near those wavelengths.", "Sunlight (AM1.5G) offers 25.8 mA/cm² above the band gap of 1.59 eV, of which a film 500 nm thick on a mirror, with no reflection at its front, absorbs 24.8. With only the radiative loss of a perfect absorber with that gap, a film's efficiency would be 29.5%. That is as uncertain as the absorption near the edge.", "The shift exceeds the gap that it corrects, so the strength of the absorption near the edge is uncertain. Where that absorption is strong, the index is uncertain too, even at long wavelengths. In a magnet one shift for all transitions is crude, and those within an ion's own shell, which colour many such crystals, are missing.", "The remaining notes are on the crystal's structure and ground state.", "Without a U, the gap in r²SCAN of a compound with moments on an open d shell can be several times too narrow."]}, "run_times": {"this_property": ["HSE06 single point with band energies (14 atoms, 3×3×3 k-mesh, bands at 7 k-points, spin-polarised): 60 s on 16 vCPUs (Intel Xeon).", "r²SCAN single point with independent-particle optics, 2 runs (14 atoms, 196 k-points, spin-polarised): 23 s (1 k-point for the optics, 38 empty bands) and 4.3 min (73 empty bands) on 16 vCPUs (AMD EPYC).", "Together these used 91 vCPU-minutes."]}}